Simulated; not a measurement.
{"formula": "W3Fe3C", "space_group": "Fd-3m", "property": "phonon-limited electrical resistivity", "method": {"name": "An attempt at harmonic phonons and their coupling to the electrons by linear response in r²SCAN, without spin–orbit coupling, and then at the Boltzmann equation, whose result our own script scales to the converged plasma energy", "program": "dft", "known_error": "In our tests it gave 0.35 to 1.6 times the measured resistivities of 37 compounds, and typically 0.85 times."}, "notes": ["The DFT code relaxed the crystal again in r²SCAN, where its volume is 5.3% smaller and its atoms move by up to 0.12 Å. Linear response gave its harmonic phonons and their coupling to the electrons, on a mesh that stands for a supercell 16 Å wide. The electrons' smearing of 0.4 eV, with which the phonons were calculated, can hide a weak charge-density wave. For the sums over the Fermi surface, the phonons and their coupling were interpolated onto a much denser mesh.", "Spin–orbit coupling is left out, which may matter with W.", "The remaining notes are on the crystal's structure and ground state.", "r²SCAN puts the magnetic metals Cr, Fe and Co too low in energy beside many of their compounds, so one that has been made can seem unstable, most of all where that element is among its competing phases.", "r²SCAN can give a metal moments that are too large, or that the real one lacks, and can choose the wrong order."], "caution": "Some of these results are doubtful; see the notes after them.", "structure": {"origin_choice": 2, "cell": {"a": 11.174}, "sites": [["W", "48f", 0.4313, 0.125, 0.125], ["Fe", "16c", 0, 0, 0], ["Fe", "32e", 0.2069, 0.2069, 0.2069], ["C", "16d", 0.5, 0.5, 0.5]], "relaxed_in": "r²SCAN", "starting_structure": "a calculated one from the Materials Project"}, "values": {"resistivity_300K_microohm_cm": null}, "ground_state": {"method": "r²SCAN", "program": "dft", "energy_above_hull_meV_per_atom": 91, "magnetic_order": "ferromagnetic"}, "notes_on_the_results": {"notes": ["No value is given. The ground state has moments, which a run in PBEsol didn't keep, and this calculation is of the crystal without them.", "The run's numbers follow all the same. They may be far off.", "By the Boltzmann equation, phonons give a perfect crystal 135 μΩ cm at 300 K.", "Carriers, in r²SCAN: a plasma energy of 2.19 eV, 0.75 states per eV per atom at the Fermi level, and a root mean square speed of 0.17 × 10⁶ m/s.", "Scattering: λ = 0.48, and λ_tr = 0.51 with each collision counted by how much it turns the current. Half of λ_tr comes from phonons under 18.5 meV. The lifetime, by Drude's formula, is 7.52 fs.", "In μΩ cm, the resistivity is 1207 λ_tr over the square of the plasma energy in eV, times 0.92 for how fully 300 K excites the phonons, and times 1.15 for the rest: the current favours the states that scatter least, and the bands change within kT of the Fermi level. With only the temperature and the phonons' excitation changed, as in Ziman's formula, it rises by 0.382% per K at 300 K, and falls to 18.6 μΩ cm at 77 K, where that formula errs high. Half of the resistivity at 77 K comes from phonons under 14.6 meV.", "The mean free path, weighted by the current, is 1.74 nm. That is so short that a real crystal's resistivity would begin to saturate, below this value. A square wire 8 nm wide along an edge of the cubic cell would have 158 μΩ cm, if its walls scatter every electron diffusely. Wires in other directions may differ: in our two tests on cubic metals, they gave up to 7% more in NiAl, and about twice as much in ReO₃.", "By Drude's formula, the resistivity is scaled from the plasma energy on the Fermi surface's mesh to the converged one. The mean free path isn't scaled, and its change with the mesh isn't given. With an eighth of the points on the mesh for the Fermi surface, the resistivity comes out within 1%, and the wire's differs by under 1%. The density of states on the mesh for the Fermi surface is 8% below the converged one, so λ is probably about as much too low. The figure that is given for the states at the Fermi level is the converged one, and not the mesh's. There were 2 runs, in which the phonons' mesh, the k-points and the Fermi surface's mesh stood for supercells of the following widths. At 16, 31 and 93 Å, the Fermi surface wasn't well resolved, and λ was 0.49. The run at 16, 31 and 124 Å gave this result. The phonons' own mesh wasn't refined."]}, "run_times": {"this_property": ["r²SCAN single point (28 atoms, 3×3×3 k-mesh): 24 s on 4 vCPUs (Intel Xeon).", "r²SCAN single point (28 atoms, 7×7×7 k-mesh): 33 s on 16 vCPUs (Intel Xeon).", "r²SCAN relaxation (28 atoms, 5×5×5 k-mesh, 7 steps): 18 s on 16 vCPUs (Intel Xeon).", "r²SCAN DFPT electron–phonon coupling with its ground state, Boltzmann resistivity and Eliashberg equations, 2 runs (28 atoms, 4×4×4 k-mesh, 2×2×2 q-mesh): 38 min (16×16×16 fine k- and q-mesh) and 45 min (12×12×12 fine k- and q-mesh) on 60 vCPUs (Intel Xeon).", "Together these used 83 vCPU-hours."]}}